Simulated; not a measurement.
{"formula": "PrFeSi", "space_group": "P4/nmm", "property": "altermagnetism and spin splitting", "method": {"name": "r²SCAN", "program": "our DFT code", "known_error": "Its classing of a given order agreed with a second analysis for all 137 antiferromagnets in our tests, so it is as sure as the calculated order and structure."}, "notes": ["These values belong to the calculated collinear order, which may well not be the real one, and another order would have others.", "In the calculated order, spins are opposed in half of the Fe–Fe pairs at 2.95 Å and in all at 4.17 Å. The real crystal's pattern can be another.", "The class leaves out the moments of the 4f electrons that are held in the core, and so holds only while those have no order of their own.", "The remaining notes are on the crystal's structure and ground state.", "Pr is calculated as trivalent, with its 4f electrons held in the core, so their moment and levels are left out. Its PAW file is pslibrary's, regenerated with an added f projector that was set by agreement with VASP.", "r²SCAN puts the magnetic metals Cr, Fe and Co too low in energy beside many of their compounds, so one that has been made can seem unstable, most of all where that element is among its competing phases.", "r²SCAN can give a metal moments that are too large, or that the real one lacks, and can choose the wrong order."], "caution": "The crystal's structure or ground state is in some doubt; see the notes after the results.", "structure": {"origin_choice": 2, "cell": {"a": 4.17, "c": 6.925}, "sites": [["Pr", "2c", 0.25, 0.25, 0.3226], ["Fe", "2a", 0.75, 0.25, 0], ["Si", "2c", 0.25, 0.25, 0.8214]], "relaxed_in": "r²SCAN", "starting_structure": "a calculated one from the Materials Project"}, "values": {"is_altermagnet_without_4f_moments": false, "largest_spin_moment_within_a_sphere_without_4f_moments_μB": 2.44}, "ground_state": {"method": "r²SCAN", "program": "our DFT code", "energy_above_hull_meV_per_atom": 70, "magnetic_order_without_4f_moments": "antiferromagnetic"}, "notes_on_the_results": {"notes": ["It isn't an altermagnet, since a translation takes one spin's atoms to the other's, which makes the two spins' bands the same at every k-point. None of the orders that were searched is one.", "The remaining notes are on the crystal's structure and ground state.", "In its magnetic order, a distortion strains the crystal by up to 0.7%, which is averaged out in the structure that is given."]}}